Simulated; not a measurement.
{"formula": "CaSn", "space_group": "Cmcm", "property": "surface energy and work function", "of": {"face": "(0 0 1)", "termination": "CaSn, with CaSn at 2.18 Å beneath it as cut"}, "method": {"name": "r²SCAN on a slab", "program": "dft", "known_error": "In our r²SCAN tests, work functions were 0.2 eV too low on average and up to 0.7 (37 faces of 16 crystals), and five elements' mean surface energies within 21% of measurement; compounds' are untested."}, "notes": ["The surface stress is rough: in our test on one face of a metal, it went from 0.8 to 1.9 N/m with the mesh and the thickness.", "The cut breaks 14.4 Ca–Sn (3.30 Å), 3.6 Ca–Ca (3.77 Å) and 3.6 Sn–Sn (2.93 Å) bonds per nm², for the two new faces together.", "The slab is bare and stoichiometric. A learned potential (PET-OMat) chose its cut and starting positions, from which r²SCAN relaxed it. A reconstruction may have been missed, and no other thickness was tried.", "The values leave out spin–orbit coupling."], "structure": {"cell": {"a": 4.818, "b": 11.522, "c": 4.37}, "sites": [["Ca", "4c", 0, 0.1335, 0.25], ["Sn", "4c", 0, 0.4155, 0.25]], "relaxed_in": "r²SCAN", "starting_structure": "a calculated one from the Materials Project", "slab": {"atoms": 16, "thickness_A": 17.5, "surface_cell": {"a": 4.82, "b": 6.24, "gamma": 67.3}}}, "values": {"surface_energy_J_per_m2": 0.64, "work_function_eV": 3.65, "tensile_surface_stress_averaged_over_directions_N_per_m": 1.8, "outer_atoms_move_out_from_slab_middle_A": {"Ca": 0.17, "Sn": 0.27}}, "ground_state": {"method": "r²SCAN", "program": "dft", "energy_above_hull_meV_per_atom": 0, "magnetic_order": "none"}, "notes_on_the_results": {"notes": ["Another cut of this face gives 0.74 J/m²."]}, "run_times": {"this_property": ["The learned potential PET-OMat, first guess at the structure, which DFT may not use (4 atoms): 7 s on 4 vCPUs (AMD EPYC).", "The learned potential PET-OMat, screening and relaxations of candidate slabs, 3 runs (at most 112 atoms): from 24 s (1 face) to 82 s (13 faces) on 16 vCPUs (AMD EPYC), summing to 2.2 min.", "r²SCAN relaxation in a fixed cell, 4 runs (cell with vacuum): from 13 s (12 atoms, 72 k-points, 4 steps) to 82 s (32 atoms, 24 k-points, 5 steps) on 16 vCPUs (AMD EPYC), summing to 2.4 min.", "r²SCAN single point, 5 runs: from 16 s (12 atoms, 156 k-points, cell with vacuum) to 78 s (32 atoms, 54 k-points, cell with vacuum) on 16 vCPUs (AMD EPYC), summing to 2.6 min.", "r²SCAN single point, 3 runs (4 atoms): from 20 s (2,160 k-points) to 29 s (1,755 k-points) on 4 vCPUs (AMD EPYC), summing to 74 s.", "Together these used 2.0 vCPU-hours.", "These runs were for 4 cuts of its faces together."]}}